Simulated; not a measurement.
{"formula": "Ti2RhGa", "space_group": "Cmmm", "property": "optical response and colour of a metal", "method": {"name": "r²SCAN", "program": "dft", "known_error": "In our tests on 21 metals, its reflectance near 633 nm missed the measured one by 4 percentage points in the median, but by 19 to 28 in copper, TiN and AuAl₂, and in an earlier test by 38 in VN."}, "notes": ["The spectrum is that of independent particles, without local fields or spin–orbit coupling. The free electrons' damping isn't calculated, but taken as 0.1 eV. The transitions between bands are smeared by 0.1 eV, and their lifetimes, which would smooth peaks and dips, are left out.", "A reflectance is a flat surface's at normal incidence, and the colour is that of its mirror reflection in daylight. They and ε are means over polarisations. The film is free-standing and has that mean ε, and the sunlight is AM1.5G. The sphere is far smaller than the wavelength, and a value for a range is a mean over photon energy. The dip is the lowest clear local minimum from 390 to 750 nm, and its place is only rough.", "These are the figures of the magnetic order that is given, and can change much with that order. The plasma energy and colour can be far off if the moments are false.", "The lowest plasmon is taken as the first energy at which ε₁ rises through zero with an ε₂ under 2, or under 5 if that zero is sharp. The strongest peak of energy loss can lie far higher. Over 8 eV ε₁ often grazes zero, so the plasmon can be many eV wide, and another zero could have counted. Its energy hasn't been tested against measurement.", "The remaining notes are on the crystal's structure and ground state.", "r²SCAN can give a metal moments that are too large, or that the real one lacks, and can choose the wrong order."], "structure": {"cell": {"a": 5.547, "b": 7.581, "c": 2.875}, "sites": [["Ti", "4e", 0.25, 0.25, 0], ["Rh", "2c", 0.5, 0, 0.5], ["Ga", "2d", 0, 0, 0.5]], "relaxed_in": "r²SCAN", "starting_structure": "a calculated one from the Open Quantum Materials Database"}, "values": {"unscreened_plasma_energy_of_free_electrons_eV": 4.59, "least_unscreened_plasma_energy_over_polarisations_eV": 3.67, "polarisation_of_plasmon_and_onset": "along a", "lowest_plasmon_eV": 15.94, "interband_onset_eV": null, "reflectance_percent": {"450 nm": 51, "550 nm": 58, "633 nm": 56, "650 nm": 55}, "permittivity_at_633_nm": {"ε1": 2.3, "ε2": 26}, "dip_in_reflectance": {"wavelength_nm": 420, "reflectance_percent": 48}, "interband_ε2": {"0.5 eV": 55, "0.75 eV": 37, "1 eV": 35, "1.25 eV": 31, "1.5 eV": 24, "2 eV": 26, "3 eV": 15, "5 eV": 10}, "colour_CIELAB": {"L*": 80, "a*": -2, "b*": 6, "C*": 6}, "sunlight_absorbed_by_an_opaque_piece_percent": 40, "daylight_through_a_10_nm_film_percent": 19, "width_of_hyperbolic_range_eV": 0.0, "absorption_of_a_small_sphere_in_water_um2_per_um3": {"400 to 700 nm": 14, "700 to 1350 nm": 5.1}, "mean_interband_ε2_from_800_to_2500_nm": 35}, "ground_state": {"method": "r²SCAN", "program": "dft", "energy_above_hull_meV_per_atom": 69, "magnetic_order": "antiferromagnetic"}, "notes_on_the_results": {"notes": ["The free electrons' plasma energy is 4.59 eV (5.4 along a, 4.6 along b and 3.7 along c). The plasmon is given for light polarised along a, where the crystal conducts best. That polarisation's ε₁ first rises through zero at 1.47 eV, but with an ε₂ of 27 that is too damped to count as a plasmon. The lowest zero that is sharp, or has little loss, is the plasmon at 15.94 eV.", "For light polarised along a, the ε₂ of the transitions between bands is already over 1 at 0.3 eV, the lowest energy that is looked at, so no onset is given. A clear window, in which it stays under 1 just above the plasmon, is looked for only where the plasmon lies under 5 eV.", "At 633 nm, depending on the polarisation, it reflects 56% along a, 53% along b and 60% along c, a contrast of 7 points.", "The absorption of a small sphere of it in water has no strong, clear peak between 0.5 and 5 eV, but rises to 51 μm² per μm³ by 5 eV. The sphere's plasmon needs ε₁ near −3.5 and a small ε₂.", "From 2.75 eV to 3.87 eV, ε₁ is negative for one polarisation and positive for another, and that is the widest of several such stretches. But to count as hyperbolic it has to be larger in size than ε₂ in both, and no such range is 0.05 eV wide. Within that stretch it comes nearest at 3.56 eV, where ε is −2.1 + 16i along a, 2.9 + 14i along b and −3.3 + 17i along c."]}, "run_times": {"this_property": ["r²SCAN single point with independent-particle optics (8 atoms, 1,728 k-points, 124 bands, k·p interpolation between the k-points, spin-polarised): 1.7 min on 16 vCPUs (AMD EPYC)."]}}